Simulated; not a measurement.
{"formula": "CaB2C2", "space_group": "I4/mcm", "property": "point defect", "of": {"defect": "Al on C's site"}, "method": {"name": "r²SCAN supercell at one k-point, searched from several starting structures in PBEsol, corrected for its size, and set against HSE06's band edges", "program": "VASP 6.6.1, with our DFT code for the band edges and the permittivity, and pydefect 0.10.1 for the correction", "known_error": "Twenty-four acceptors' levels were 0.26 eV from measured ones on average, and mostly too deep; formation energies were 0.5 eV off for Schottky and Frenkel pairs, nearly all in halides, and a like calculation of neutral oxygen vacancies was 0.8 eV off."}, "notes": ["Charges from +3 to −1 were calculated, in a supercell of 80 atoms whose images lie 10.6 Å apart. There, at one mean-value k-point, away from Γ, VASP relaxed 14 defect structures with PBEsol, and then, with r²SCAN, the best at each charge that the defect held. A relaxation stops, often at its first step in the second functional, once it is predicted to gain under 4 meV more in the first or 8 meV in the second, and that gain is counted. One that runs out of steps may have up to 50 meV left. The size correction (after Kumagai and Oba) uses a static permittivity of 16 to 20 by axis."], "caution": "Some of these results are doubtful; see the notes after them.", "values": {"host_band_gap_eV": 1.0, "stable_charges": [3, 2], "further_charges_may_be_stable": true, "transition_levels": [{"charges": "+3/+2", "above_valence_band_eV": null, "below_conduction_band_eV": null}], "formation_energy_with_fermi_level_at_valence_band_top_eV": {"+3": 3.52, "+2": null}, "formation_energy_with_fermi_level_in_mid_gap_eV": null, "growth_for_these_energies": {"favours_the_defect": "most", "chemical_potentials_from_elements_at_0_K_eV": {"Al": -0.28, "C": -0.35}, "in_equilibrium_with": ["solid CaB₆ from the Materials Project", "solid CaAl₂ from the Materials Project", "solid CaAl₂C₂ (structure by analogy)"]}}, "structure": {"cell": {"a": 5.346, "c": 7.391}, "sites": [["Ca", "4a", 0, 0, 0.25], ["B", "8h", 0.1385, 0.6385, 0], ["C", "8h", 0.3404, 0.8404, 0]], "relaxed_in": "r²SCAN", "starting_structure": "a calculated one from the Materials Project"}, "ground_state": {"method": "r²SCAN", "program": "our DFT code", "energy_above_hull_meV_per_atom": 0, "magnetic_order": "none"}, "notes_on_the_results": {"notes": ["Aligned by the mean electrostatic potential, HSE06's valence-band top lies 0.26 eV below r²SCAN's, and its conduction-band bottom 0.05 eV above r²SCAN's, whose gap is 0.68 eV with the supercell's settings. Unless it is said below, a deep level stays put while those edges move, so its depth changes by that edge's shift.", "The level (+3/+2) isn't settled: at a charge of +2, its electron might trap itself in so polar a crystal, and no distortion that would trap it was calculated. It isn't known whether the defect can turn negative. At a charge of +3 the electron has a wide orbital made of the band's own states, so that electron's energy is counted from the conduction-band bottom, and moves with it from r²SCAN to HSE06.", "At a charge of +3, it has 2 C at 2.08 Å and 3 B at 2.08 to 2.44 Å, where C had 3 B at 1.53 to 1.60 Å, and lies 0.9 Å off the site, and one B atom has moved 1.6 Å away from the defect's site.", "At a charge of +1 it or the atoms near it can rearrange, but the best such structure that was found misses being stable by 0.18 eV where it comes nearest: it has 3 B at 1.99 Å and 4 Ca at 2.79 to 2.88 Å, where C had 3 B at 1.53 to 1.60 Å and 4 Ca at 2.73 Å, and one B atom has moved 0.8 Å away from the defect's site.", "These further numbers aren't settled. By r²SCAN's own states, at +3, +2, +1, 0 and −1, the metastable (+2/+1) lies 0.47 eV above the valence-band top, (+3/+1) lies 0.07 eV below the conduction-band bottom, (+1/0) lies 0.08 eV inside the conduction band and (+3/+2) lies 0.39 eV inside the conduction band. A carrier in a wide orbital is counted from its band edge there, and moves with it from r²SCAN to HSE06. The energy of so spread an electron depends on the cell. At its one k-point, the perfect crystal's lowest empty level lies 0.38 eV above the conduction-band bottom.", "Whether a charge more negative than +2 is stable isn't known, since that turns on an energy that this method can't give.", "These numbers aren't settled, and are only for information. With the Fermi level at the valence-band top, the formation energy came out at 4.29 eV or less at a charge of +2, 5.19 eV or less at +1, 6.16 eV or less at 0 and 7.77 eV at −1. A bound isn't a run's energy, but that of the next charge with a weakly bound carrier added. In mid-gap the formation energy came out at 5.01 eV.", "No charge more positive than +3 was calculated, though it may reach one, so a level may be missing, and the formation energy too high. Only the nearest neighbours are listed, so longer bonds may be left out.", "The remaining notes are on the crystal's structure and ground state.", "At its size, the gap in r²SCAN is typically 20 to 40% too narrow, by our tests, and can be under half the real one."]}, "run_times": {"this_property": ["Our DFT code, r²SCAN single point (10 atoms, 5×5×5 k-mesh): 6 s on 4 vCPUs (AMD EPYC).", "Our DFT code, HSE06 single point with band energies (10 atoms, 5×5×5 k-mesh, bands at 6 k-points): 40 s on 16 vCPUs (AMD EPYC).", "Our DFT code, r²SCAN single point with band energies (10 atoms, 6×6×6 k-mesh, bands at 4 k-points): 8 s on 4 vCPUs (AMD EPYC).", "Our DFT code, r²SCAN DFPT Γ-point phonons, permittivity and Born charges with their ground state (10 atoms, 192 k-points, 9×9×9 k-mesh for the density and further k-points of its own for the field's response): 22 s on 16 vCPUs (AMD EPYC).", "pydefect, finite-size charge corrections, 16 runs: 2 to 3 s each on 4 vCPUs, summing to 35 s.", "Its runs, timed or not, include those on the perfect crystal, and any on an element, but not those behind its hull of competing phases."]}}